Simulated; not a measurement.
{"series": "the vacancy at site 64 in a stack of SiO₂ on Si(110), and in stacks of the same bonding, by the channel's share of Ge", "what_changes": "the channel's share of Ge", "about": "These values are gathered from the members' own records, and the series may have further members that aren't given here. A pair of members is compared in the methods that have both. The methods disagree on it if two put it in opposite orders, each by more than any stated margin, and it's otherwise too close to tell if one is within that margin. Signs are counted likewise. A percentage is null where the mean size is within the margin. Agreement between methods doesn't show that they're right.", "quantities": [{"quantity": "the level +2/+1, in eV over the valence edge that each member names", "methods_and_checks": ["Plane-wave PAW DFT, with waves that fade out about a cutoff of 510 eV and end at 561, the one k-point (¼, ¼, ¼) and 0.01 eV of Gaussian smearing. The meta-GGA r²SCAN and the screened hybrid HSE06 each relaxed all the atoms, at a fixed lattice. Each cell is a periodic stack of 200 to 350 atoms or so, and a charge's images are corrected for in a model of layered dielectrics. Each charge has the lowest form that a search found near that site with the charge kept at the defect. Where a level lies outside the stack's gap, one of its charges is only metastable, and may lie several eV over a form that gives its carrier to the bands. A layer's band edges are calculated apart, in the same functional on a k-mesh, and lined up by the potential at its inner atoms. They are the bulk material's, and lack a thin layer's confinement, though a monolayer's are those of the lone sheet. A crystal's have r²SCAN's shift from spin–orbit coupling, which nothing else has, and a glass's lie in the tails of its bands. Against 10 measured levels of dangling bonds at Si and SiC under SiO₂, HSE06 was 0.58 eV off on average (28% of the gap). That failed our check, as it did no better between like cases than predicting no change. On Si its +1/0 levels were on average 0.31 eV too low (28%), and its 0/−1 levels 0.13 eV too high (12%). On SiC those of a C adatom over a second-layer C, which may not be the measured centre, were 2.01 eV too high (62%). Against 46 measured levels of main-group defects in bulk crystals, placed in the middle of such stacks' channels, HSE06 gave a value for 43, and was 0.13 eV off on average (7% of the gap). That missed our marks, but beat predicting no change between like cases. Against 24 measured levels of transition metals placed likewise, HSE06 was 0.18 eV off on average (13% of the gap). That passed our check. Against 9 measured levels in insulators, which are less surely assigned, HSE06 gave a value for 7, and was 0.54 eV off on average (8% of the insulator's calculated gap), mostly too low. That missed our marks, but beat predicting no change between like cases. Against 36 measured valence offsets at insulators, HSE06 was 0.73 eV off on average (36% of their size), mostly too low. That missed our marks, but beat predicting no change between like cases. HSE06's isotropic hyperfine couplings were a median of 22% from 9 measured ones. That missed our marks, but beat predicting no change between like cases."], "members": [{"member": "0%: a vacancy of Si, 8.6 Å into the Si from interface 1, Si(110) under SiO₂ (at Si64, which was bonded to four Si), from the valence edge of Si", "HSE06": -0.14, "HISS": 0.0, "TASK": -0.43, "r²SCAN": -0.28}, {"member": "25%: a vacancy of Si, 8.7 Å into the Si₀.₇₅Ge₀.₂₅ from interface 1, strained Si₀.₇₅Ge₀.₂₅(110) under SiO₂ (at Si64, which was bonded to four Si), from the valence edge of Si₀.₇₅Ge₀.₂₅", "note": "In HSE06's charge −3 every held start rebonded, so that the defect left the site at which it was made, or spread into the glass. A level to a charge that stayed includes that rearrangement, which needn't be undone when the carrier returns. In r²SCAN charge +2 lies 0.25 eV lower, by its relaxation alone, once the defect has moved to a site nearby, which isn't counted here. In r²SCAN charge +1 lies 0.30 eV lower, by its relaxation alone, once the defect has moved to a site nearby, which isn't counted here. In r²SCAN charge 0 lies 0.27 eV lower, by its relaxation alone, once the defect has moved to a site nearby, which isn't counted here. In r²SCAN charge −1 lies 0.26 eV lower, by its relaxation alone, once the defect has moved to a site nearby, which isn't counted here. In r²SCAN charge −2 lies 0.32 eV lower, by its relaxation alone, once the defect has moved to a site nearby, which isn't counted here. In r²SCAN charge −3 lies 0.62 eV lower, by its relaxation alone, once the defect has moved to a site nearby, which r²SCAN's values leave out and the other functionals' include. So its levels and U with that charge don't compare with theirs. In r²SCAN charge −4 lies 0.97 eV lower, by its relaxation alone, once the defect has moved to a site nearby, which isn't counted here. In charge −3 the atoms ended in different forms in HSE06 and r²SCAN, so part of their difference is one of structure. In HSE06's charge −3 the defect's rebonding has left Ge81 short of a bond, about 4 Å away and 6.7 Å into the Si₀.₇₅Ge₀.₂₅ from interface 1, strained Si₀.₇₅Ge₀.₂₅(110) under SiO₂. In HSE06's charge −3 the defect's rebonding has left Si88 short of a bond, about 6 Å away and 5.1 Å into the Si₀.₇₅Ge₀.₂₅ from interface 1, strained Si₀.₇₅Ge₀.₂₅(110) under SiO₂. A carrier on such an atom counts as staying at the defect, but the place given and the model of the images don't follow it there. A cell of twice the area moves HSE06's energy of charge +1 by +0.15 eV and −3 by +0.16 eV, so the values aren't converged to better than that.", "HSE06": -0.35, "HISS": -0.2, "TASK": -0.57, "r²SCAN": -0.44}], "agreement": {"margin": 0.05, "HISS against HSE06": {"on_each_member's_sign": {"agree": 1, "disagree": 0, "too_close_to_tell": 1}, "on_each_pair's_order": {"agree": 1, "disagree": 0}, "mean_difference": 0.145, "mean_absolute_difference_as_percent_of_the_mean_size": 59.2, "mean_absolute_difference_in_changes_between_members_as_percent_of_their_mean_size": 4.8}, "TASK against HSE06": {"on_each_member's_sign": {"agree": 2, "disagree": 0}, "on_each_pair's_order": {"agree": 1, "disagree": 0}, "mean_difference": -0.255, "mean_absolute_difference_as_percent_of_the_mean_size": 104.1, "mean_absolute_difference_in_changes_between_members_as_percent_of_their_mean_size": 33.3}, "r²SCAN against HSE06": {"on_each_member's_sign": {"agree": 2, "disagree": 0}, "on_each_pair's_order": {"agree": 1, "disagree": 0}, "mean_difference": -0.115, "mean_absolute_difference_as_percent_of_the_mean_size": 46.9, "mean_absolute_difference_in_changes_between_members_as_percent_of_their_mean_size": 23.8}}}, {"quantity": "the level +1/0, in eV over the valence edge that each member names", "methods_and_checks": ["Plane-wave PAW DFT, with waves that fade out about a cutoff of 510 eV and end at 561, the one k-point (¼, ¼, ¼) and 0.01 eV of Gaussian smearing. The meta-GGA r²SCAN and the screened hybrid HSE06 each relaxed all the atoms, at a fixed lattice. Each cell is a periodic stack of 200 to 350 atoms or so, and a charge's images are corrected for in a model of layered dielectrics. Each charge has the lowest form that a search found near that site with the charge kept at the defect. Where a level lies outside the stack's gap, one of its charges is only metastable, and may lie several eV over a form that gives its carrier to the bands. A layer's band edges are calculated apart, in the same functional on a k-mesh, and lined up by the potential at its inner atoms. They are the bulk material's, and lack a thin layer's confinement, though a monolayer's are those of the lone sheet. A crystal's have r²SCAN's shift from spin–orbit coupling, which nothing else has, and a glass's lie in the tails of its bands. Against 10 measured levels of dangling bonds at Si and SiC under SiO₂, HSE06 was 0.58 eV off on average (28% of the gap). That failed our check, as it did no better between like cases than predicting no change. On Si its +1/0 levels were on average 0.31 eV too low (28%), and its 0/−1 levels 0.13 eV too high (12%). On SiC those of a C adatom over a second-layer C, which may not be the measured centre, were 2.01 eV too high (62%). Against 46 measured levels of main-group defects in bulk crystals, placed in the middle of such stacks' channels, HSE06 gave a value for 43, and was 0.13 eV off on average (7% of the gap). That missed our marks, but beat predicting no change between like cases. Against 24 measured levels of transition metals placed likewise, HSE06 was 0.18 eV off on average (13% of the gap). That passed our check. Against 9 measured levels in insulators, which are less surely assigned, HSE06 gave a value for 7, and was 0.54 eV off on average (8% of the insulator's calculated gap), mostly too low. That missed our marks, but beat predicting no change between like cases. Against 36 measured valence offsets at insulators, HSE06 was 0.73 eV off on average (36% of their size), mostly too low. That missed our marks, but beat predicting no change between like cases. HSE06's isotropic hyperfine couplings were a median of 22% from 9 measured ones. That missed our marks, but beat predicting no change between like cases."], "members": [{"member": "0%: a vacancy of Si, 8.6 Å into the Si from interface 1, Si(110) under SiO₂ (at Si64, which was bonded to four Si), from the valence edge of Si", "HSE06": 0.08, "HISS": 0.38, "TASK": -0.14, "r²SCAN": -0.01}, {"member": "25%: a vacancy of Si, 8.7 Å into the Si₀.₇₅Ge₀.₂₅ from interface 1, strained Si₀.₇₅Ge₀.₂₅(110) under SiO₂ (at Si64, which was bonded to four Si), from the valence edge of Si₀.₇₅Ge₀.₂₅", "note": "In HSE06's charge −3 every held start rebonded, so that the defect left the site at which it was made, or spread into the glass. A level to a charge that stayed includes that rearrangement, which needn't be undone when the carrier returns. In r²SCAN charge +2 lies 0.25 eV lower, by its relaxation alone, once the defect has moved to a site nearby, which isn't counted here. In r²SCAN charge +1 lies 0.30 eV lower, by its relaxation alone, once the defect has moved to a site nearby, which isn't counted here. In r²SCAN charge 0 lies 0.27 eV lower, by its relaxation alone, once the defect has moved to a site nearby, which isn't counted here. In r²SCAN charge −1 lies 0.26 eV lower, by its relaxation alone, once the defect has moved to a site nearby, which isn't counted here. In r²SCAN charge −2 lies 0.32 eV lower, by its relaxation alone, once the defect has moved to a site nearby, which isn't counted here. In r²SCAN charge −3 lies 0.62 eV lower, by its relaxation alone, once the defect has moved to a site nearby, which r²SCAN's values leave out and the other functionals' include. So its levels and U with that charge don't compare with theirs. In r²SCAN charge −4 lies 0.97 eV lower, by its relaxation alone, once the defect has moved to a site nearby, which isn't counted here. In charge −3 the atoms ended in different forms in HSE06 and r²SCAN, so part of their difference is one of structure. In HSE06's charge −3 the defect's rebonding has left Ge81 short of a bond, about 4 Å away and 6.7 Å into the Si₀.₇₅Ge₀.₂₅ from interface 1, strained Si₀.₇₅Ge₀.₂₅(110) under SiO₂. In HSE06's charge −3 the defect's rebonding has left Si88 short of a bond, about 6 Å away and 5.1 Å into the Si₀.₇₅Ge₀.₂₅ from interface 1, strained Si₀.₇₅Ge₀.₂₅(110) under SiO₂. A carrier on such an atom counts as staying at the defect, but the place given and the model of the images don't follow it there. A cell of twice the area moves HSE06's energy of charge +1 by +0.15 eV and −3 by +0.16 eV, so the values aren't converged to better than that.", "HSE06": -0.25, "HISS": 0.0, "TASK": -0.4, "r²SCAN": -0.31}], "agreement": {"margin": 0.05, "HISS against HSE06": {"on_each_member's_sign": {"agree": 1, "disagree": 0, "too_close_to_tell": 1}, "on_each_pair's_order": {"agree": 1, "disagree": 0}, "mean_difference": 0.275, "mean_absolute_difference_as_percent_of_the_mean_size": 166.7, "mean_absolute_difference_in_changes_between_members_as_percent_of_their_mean_size": 15.2}, "TASK against HSE06": {"on_each_member's_sign": {"agree": 1, "disagree": 1}, "on_each_pair's_order": {"agree": 1, "disagree": 0}, "mean_difference": -0.185, "mean_absolute_difference_as_percent_of_the_mean_size": 112.1, "mean_absolute_difference_in_changes_between_members_as_percent_of_their_mean_size": 21.2}, "r²SCAN against HSE06": {"on_each_member's_sign": {"agree": 1, "disagree": 0, "too_close_to_tell": 1}, "on_each_pair's_order": {"agree": 1, "disagree": 0}, "mean_difference": -0.075, "mean_absolute_difference_as_percent_of_the_mean_size": 45.5, "mean_absolute_difference_in_changes_between_members_as_percent_of_their_mean_size": 9.1}}}, {"quantity": "the level 0/−1, in eV over the valence edge that each member names", "methods_and_checks": ["Plane-wave PAW DFT, with waves that fade out about a cutoff of 510 eV and end at 561, the one k-point (¼, ¼, ¼) and 0.01 eV of Gaussian smearing. The meta-GGA r²SCAN and the screened hybrid HSE06 each relaxed all the atoms, at a fixed lattice. Each cell is a periodic stack of 200 to 350 atoms or so, and a charge's images are corrected for in a model of layered dielectrics. Each charge has the lowest form that a search found near that site with the charge kept at the defect. Where a level lies outside the stack's gap, one of its charges is only metastable, and may lie several eV over a form that gives its carrier to the bands. A layer's band edges are calculated apart, in the same functional on a k-mesh, and lined up by the potential at its inner atoms. They are the bulk material's, and lack a thin layer's confinement, though a monolayer's are those of the lone sheet. A crystal's have r²SCAN's shift from spin–orbit coupling, which nothing else has, and a glass's lie in the tails of its bands. Against 10 measured levels of dangling bonds at Si and SiC under SiO₂, HSE06 was 0.58 eV off on average (28% of the gap). That failed our check, as it did no better between like cases than predicting no change. On Si its +1/0 levels were on average 0.31 eV too low (28%), and its 0/−1 levels 0.13 eV too high (12%). On SiC those of a C adatom over a second-layer C, which may not be the measured centre, were 2.01 eV too high (62%). Against 46 measured levels of main-group defects in bulk crystals, placed in the middle of such stacks' channels, HSE06 gave a value for 43, and was 0.13 eV off on average (7% of the gap). That missed our marks, but beat predicting no change between like cases. Against 24 measured levels of transition metals placed likewise, HSE06 was 0.18 eV off on average (13% of the gap). That passed our check. Against 9 measured levels in insulators, which are less surely assigned, HSE06 gave a value for 7, and was 0.54 eV off on average (8% of the insulator's calculated gap), mostly too low. That missed our marks, but beat predicting no change between like cases. Against 36 measured valence offsets at insulators, HSE06 was 0.73 eV off on average (36% of their size), mostly too low. That missed our marks, but beat predicting no change between like cases. HSE06's isotropic hyperfine couplings were a median of 22% from 9 measured ones. That missed our marks, but beat predicting no change between like cases."], "members": [{"member": "0%: a vacancy of Si, 8.6 Å into the Si from interface 1, Si(110) under SiO₂ (at Si64, which was bonded to four Si), from the valence edge of Si", "HSE06": 0.76, "HISS": 0.96, "TASK": 0.6, "r²SCAN": 0.51}, {"member": "25%: a vacancy of Si, 8.7 Å into the Si₀.₇₅Ge₀.₂₅ from interface 1, strained Si₀.₇₅Ge₀.₂₅(110) under SiO₂ (at Si64, which was bonded to four Si), from the valence edge of Si₀.₇₅Ge₀.₂₅", "note": "In HSE06's charge −3 every held start rebonded, so that the defect left the site at which it was made, or spread into the glass. A level to a charge that stayed includes that rearrangement, which needn't be undone when the carrier returns. In r²SCAN charge +2 lies 0.25 eV lower, by its relaxation alone, once the defect has moved to a site nearby, which isn't counted here. In r²SCAN charge +1 lies 0.30 eV lower, by its relaxation alone, once the defect has moved to a site nearby, which isn't counted here. In r²SCAN charge 0 lies 0.27 eV lower, by its relaxation alone, once the defect has moved to a site nearby, which isn't counted here. In r²SCAN charge −1 lies 0.26 eV lower, by its relaxation alone, once the defect has moved to a site nearby, which isn't counted here. In r²SCAN charge −2 lies 0.32 eV lower, by its relaxation alone, once the defect has moved to a site nearby, which isn't counted here. In r²SCAN charge −3 lies 0.62 eV lower, by its relaxation alone, once the defect has moved to a site nearby, which r²SCAN's values leave out and the other functionals' include. So its levels and U with that charge don't compare with theirs. In r²SCAN charge −4 lies 0.97 eV lower, by its relaxation alone, once the defect has moved to a site nearby, which isn't counted here. In charge −3 the atoms ended in different forms in HSE06 and r²SCAN, so part of their difference is one of structure. In HSE06's charge −3 the defect's rebonding has left Ge81 short of a bond, about 4 Å away and 6.7 Å into the Si₀.₇₅Ge₀.₂₅ from interface 1, strained Si₀.₇₅Ge₀.₂₅(110) under SiO₂. In HSE06's charge −3 the defect's rebonding has left Si88 short of a bond, about 6 Å away and 5.1 Å into the Si₀.₇₅Ge₀.₂₅ from interface 1, strained Si₀.₇₅Ge₀.₂₅(110) under SiO₂. A carrier on such an atom counts as staying at the defect, but the place given and the model of the images don't follow it there. A cell of twice the area moves HSE06's energy of charge +1 by +0.15 eV and −3 by +0.16 eV, so the values aren't converged to better than that.", "HSE06": 0.52, "HISS": 0.7, "TASK": 0.38, "r²SCAN": 0.29}], "agreement": {"margin": 0.05, "HISS against HSE06": {"on_each_member's_sign": {"agree": 2, "disagree": 0}, "on_each_pair's_order": {"agree": 1, "disagree": 0}, "mean_difference": 0.19, "mean_absolute_difference_as_percent_of_the_mean_size": 29.7, "mean_absolute_difference_in_changes_between_members_as_percent_of_their_mean_size": 8.3}, "TASK against HSE06": {"on_each_member's_sign": {"agree": 2, "disagree": 0}, "on_each_pair's_order": {"agree": 1, "disagree": 0}, "mean_difference": -0.15, "mean_absolute_difference_as_percent_of_the_mean_size": 23.4, "mean_absolute_difference_in_changes_between_members_as_percent_of_their_mean_size": 8.3}, "r²SCAN against HSE06": {"on_each_member's_sign": {"agree": 2, "disagree": 0}, "on_each_pair's_order": {"agree": 1, "disagree": 0}, "mean_difference": -0.24, "mean_absolute_difference_as_percent_of_the_mean_size": 37.5, "mean_absolute_difference_in_changes_between_members_as_percent_of_their_mean_size": 8.3}}}, {"quantity": "the level −1/−2, in eV over the valence edge that each member names", "methods_and_checks": ["Plane-wave PAW DFT, with waves that fade out about a cutoff of 510 eV and end at 561, the one k-point (¼, ¼, ¼) and 0.01 eV of Gaussian smearing. The meta-GGA r²SCAN and the screened hybrid HSE06 each relaxed all the atoms, at a fixed lattice. Each cell is a periodic stack of 200 to 350 atoms or so, and a charge's images are corrected for in a model of layered dielectrics. Each charge has the lowest form that a search found near that site with the charge kept at the defect. Where a level lies outside the stack's gap, one of its charges is only metastable, and may lie several eV over a form that gives its carrier to the bands. A layer's band edges are calculated apart, in the same functional on a k-mesh, and lined up by the potential at its inner atoms. They are the bulk material's, and lack a thin layer's confinement, though a monolayer's are those of the lone sheet. A crystal's have r²SCAN's shift from spin–orbit coupling, which nothing else has, and a glass's lie in the tails of its bands. Against 10 measured levels of dangling bonds at Si and SiC under SiO₂, HSE06 was 0.58 eV off on average (28% of the gap). That failed our check, as it did no better between like cases than predicting no change. On Si its +1/0 levels were on average 0.31 eV too low (28%), and its 0/−1 levels 0.13 eV too high (12%). On SiC those of a C adatom over a second-layer C, which may not be the measured centre, were 2.01 eV too high (62%). Against 46 measured levels of main-group defects in bulk crystals, placed in the middle of such stacks' channels, HSE06 gave a value for 43, and was 0.13 eV off on average (7% of the gap). That missed our marks, but beat predicting no change between like cases. Against 24 measured levels of transition metals placed likewise, HSE06 was 0.18 eV off on average (13% of the gap). That passed our check. Against 9 measured levels in insulators, which are less surely assigned, HSE06 gave a value for 7, and was 0.54 eV off on average (8% of the insulator's calculated gap), mostly too low. That missed our marks, but beat predicting no change between like cases. Against 36 measured valence offsets at insulators, HSE06 was 0.73 eV off on average (36% of their size), mostly too low. That missed our marks, but beat predicting no change between like cases. HSE06's isotropic hyperfine couplings were a median of 22% from 9 measured ones. That missed our marks, but beat predicting no change between like cases."], "members": [{"member": "0%: a vacancy of Si, 8.6 Å into the Si from interface 1, Si(110) under SiO₂ (at Si64, which was bonded to four Si), from the valence edge of Si", "HSE06": 0.91, "HISS": 1.27, "TASK": 0.71, "r²SCAN": 0.71}, {"member": "25%: a vacancy of Si, 8.7 Å into the Si₀.₇₅Ge₀.₂₅ from interface 1, strained Si₀.₇₅Ge₀.₂₅(110) under SiO₂ (at Si64, which was bonded to four Si), from the valence edge of Si₀.₇₅Ge₀.₂₅", "note": "In HSE06's charge −3 every held start rebonded, so that the defect left the site at which it was made, or spread into the glass. A level to a charge that stayed includes that rearrangement, which needn't be undone when the carrier returns. In r²SCAN charge +2 lies 0.25 eV lower, by its relaxation alone, once the defect has moved to a site nearby, which isn't counted here. In r²SCAN charge +1 lies 0.30 eV lower, by its relaxation alone, once the defect has moved to a site nearby, which isn't counted here. In r²SCAN charge 0 lies 0.27 eV lower, by its relaxation alone, once the defect has moved to a site nearby, which isn't counted here. In r²SCAN charge −1 lies 0.26 eV lower, by its relaxation alone, once the defect has moved to a site nearby, which isn't counted here. In r²SCAN charge −2 lies 0.32 eV lower, by its relaxation alone, once the defect has moved to a site nearby, which isn't counted here. In r²SCAN charge −3 lies 0.62 eV lower, by its relaxation alone, once the defect has moved to a site nearby, which r²SCAN's values leave out and the other functionals' include. So its levels and U with that charge don't compare with theirs. In r²SCAN charge −4 lies 0.97 eV lower, by its relaxation alone, once the defect has moved to a site nearby, which isn't counted here. In charge −3 the atoms ended in different forms in HSE06 and r²SCAN, so part of their difference is one of structure. In HSE06's charge −3 the defect's rebonding has left Ge81 short of a bond, about 4 Å away and 6.7 Å into the Si₀.₇₅Ge₀.₂₅ from interface 1, strained Si₀.₇₅Ge₀.₂₅(110) under SiO₂. In HSE06's charge −3 the defect's rebonding has left Si88 short of a bond, about 6 Å away and 5.1 Å into the Si₀.₇₅Ge₀.₂₅ from interface 1, strained Si₀.₇₅Ge₀.₂₅(110) under SiO₂. A carrier on such an atom counts as staying at the defect, but the place given and the model of the images don't follow it there. A cell of twice the area moves HSE06's energy of charge +1 by +0.15 eV and −3 by +0.16 eV, so the values aren't converged to better than that.", "HSE06": 0.58, "HISS": 0.91, "TASK": 0.42, "r²SCAN": 0.41}], "agreement": {"margin": 0.05, "HISS against HSE06": {"on_each_member's_sign": {"agree": 2, "disagree": 0}, "on_each_pair's_order": {"agree": 1, "disagree": 0}, "mean_difference": 0.345, "mean_absolute_difference_as_percent_of_the_mean_size": 46.3, "mean_absolute_difference_in_changes_between_members_as_percent_of_their_mean_size": 9.1}, "TASK against HSE06": {"on_each_member's_sign": {"agree": 2, "disagree": 0}, "on_each_pair's_order": {"agree": 1, "disagree": 0}, "mean_difference": -0.18, "mean_absolute_difference_as_percent_of_the_mean_size": 24.2, "mean_absolute_difference_in_changes_between_members_as_percent_of_their_mean_size": 12.1}, "r²SCAN against HSE06": {"on_each_member's_sign": {"agree": 2, "disagree": 0}, "on_each_pair's_order": {"agree": 1, "disagree": 0}, "mean_difference": -0.185, "mean_absolute_difference_as_percent_of_the_mean_size": 24.8, "mean_absolute_difference_in_changes_between_members_as_percent_of_their_mean_size": 9.1}}}, {"quantity": "the formation energy of charge +2, in eV, with atoms exchanged with their elements and the Fermi level at the valence edge that each member names", "methods_and_checks": ["Plane-wave PAW DFT, with waves that fade out about a cutoff of 510 eV and end at 561, the one k-point (¼, ¼, ¼) and 0.01 eV of Gaussian smearing. The meta-GGA r²SCAN and the screened hybrid HSE06 each relaxed all the atoms, at a fixed lattice. Each cell is a periodic stack of 200 to 350 atoms or so, and a charge's images are corrected for in a model of layered dielectrics. Each charge has the lowest form that a search found near that site with the charge kept at the defect. Where a level lies outside the stack's gap, one of its charges is only metastable, and may lie several eV over a form that gives its carrier to the bands. A layer's band edges are calculated apart, in the same functional on a k-mesh, and lined up by the potential at its inner atoms. They are the bulk material's, and lack a thin layer's confinement, though a monolayer's are those of the lone sheet. A crystal's have r²SCAN's shift from spin–orbit coupling, which nothing else has, and a glass's lie in the tails of its bands. Against 10 measured levels of dangling bonds at Si and SiC under SiO₂, HSE06 was 0.58 eV off on average (28% of the gap). That failed our check, as it did no better between like cases than predicting no change. On Si its +1/0 levels were on average 0.31 eV too low (28%), and its 0/−1 levels 0.13 eV too high (12%). On SiC those of a C adatom over a second-layer C, which may not be the measured centre, were 2.01 eV too high (62%). Against 46 measured levels of main-group defects in bulk crystals, placed in the middle of such stacks' channels, HSE06 gave a value for 43, and was 0.13 eV off on average (7% of the gap). That missed our marks, but beat predicting no change between like cases. Against 24 measured levels of transition metals placed likewise, HSE06 was 0.18 eV off on average (13% of the gap). That passed our check. Against 9 measured levels in insulators, which are less surely assigned, HSE06 gave a value for 7, and was 0.54 eV off on average (8% of the insulator's calculated gap), mostly too low. That missed our marks, but beat predicting no change between like cases. Against 36 measured valence offsets at insulators, HSE06 was 0.73 eV off on average (36% of their size), mostly too low. That missed our marks, but beat predicting no change between like cases. HSE06's isotropic hyperfine couplings were a median of 22% from 9 measured ones. That missed our marks, but beat predicting no change between like cases."], "members": [{"member": "0%: a vacancy of Si, 8.6 Å into the Si from interface 1, Si(110) under SiO₂ (at Si64, which was bonded to four Si), from the valence edge of Si", "HSE06": 4.2, "HISS": 4.3, "r²SCAN": 4.29}, {"member": "25%: a vacancy of Si, 8.7 Å into the Si₀.₇₅Ge₀.₂₅ from interface 1, strained Si₀.₇₅Ge₀.₂₅(110) under SiO₂ (at Si64, which was bonded to four Si), from the valence edge of Si₀.₇₅Ge₀.₂₅", "note": "In HSE06's charge −3 every held start rebonded, so that the defect left the site at which it was made, or spread into the glass. A level to a charge that stayed includes that rearrangement, which needn't be undone when the carrier returns. In r²SCAN charge +2 lies 0.25 eV lower, by its relaxation alone, once the defect has moved to a site nearby, which isn't counted here. In r²SCAN charge +1 lies 0.30 eV lower, by its relaxation alone, once the defect has moved to a site nearby, which isn't counted here. In r²SCAN charge 0 lies 0.27 eV lower, by its relaxation alone, once the defect has moved to a site nearby, which isn't counted here. In r²SCAN charge −1 lies 0.26 eV lower, by its relaxation alone, once the defect has moved to a site nearby, which isn't counted here. In r²SCAN charge −2 lies 0.32 eV lower, by its relaxation alone, once the defect has moved to a site nearby, which isn't counted here. In r²SCAN charge −3 lies 0.62 eV lower, by its relaxation alone, once the defect has moved to a site nearby, which r²SCAN's values leave out and the other functionals' include. So its levels and U with that charge don't compare with theirs. In r²SCAN charge −4 lies 0.97 eV lower, by its relaxation alone, once the defect has moved to a site nearby, which isn't counted here. In charge −3 the atoms ended in different forms in HSE06 and r²SCAN, so part of their difference is one of structure. In HSE06's charge −3 the defect's rebonding has left Ge81 short of a bond, about 4 Å away and 6.7 Å into the Si₀.₇₅Ge₀.₂₅ from interface 1, strained Si₀.₇₅Ge₀.₂₅(110) under SiO₂. In HSE06's charge −3 the defect's rebonding has left Si88 short of a bond, about 6 Å away and 5.1 Å into the Si₀.₇₅Ge₀.₂₅ from interface 1, strained Si₀.₇₅Ge₀.₂₅(110) under SiO₂. A carrier on such an atom counts as staying at the defect, but the place given and the model of the images don't follow it there. A cell of twice the area moves HSE06's energy of charge +1 by +0.15 eV and −3 by +0.16 eV, so the values aren't converged to better than that.", "HSE06": 4.56, "HISS": 4.75, "r²SCAN": 4.58}], "agreement": {"margin": 0.05, "all methods": {"on_each_member's_sign": {"agree": 2, "disagree": 0}, "on_each_pair's_order": {"agree": 1, "disagree": 0}}, "HISS against HSE06": {"on_each_member's_sign": {"agree": 2, "disagree": 0}, "on_each_pair's_order": {"agree": 1, "disagree": 0}, "mean_difference": 0.145, "mean_absolute_difference_as_percent_of_the_mean_size": 3.3, "mean_absolute_difference_in_changes_between_members_as_percent_of_their_mean_size": 25.0}, "r²SCAN against HSE06": {"on_each_member's_sign": {"agree": 2, "disagree": 0}, "on_each_pair's_order": {"agree": 1, "disagree": 0}, "mean_difference": 0.055, "mean_absolute_difference_as_percent_of_the_mean_size": 1.3, "mean_absolute_difference_in_changes_between_members_as_percent_of_their_mean_size": 19.4}}}, {"quantity": "the formation energy of charge +1, in eV, with atoms exchanged with their elements and the Fermi level at the valence edge that each member names", "methods_and_checks": ["Plane-wave PAW DFT, with waves that fade out about a cutoff of 510 eV and end at 561, the one k-point (¼, ¼, ¼) and 0.01 eV of Gaussian smearing. The meta-GGA r²SCAN and the screened hybrid HSE06 each relaxed all the atoms, at a fixed lattice. Each cell is a periodic stack of 200 to 350 atoms or so, and a charge's images are corrected for in a model of layered dielectrics. Each charge has the lowest form that a search found near that site with the charge kept at the defect. Where a level lies outside the stack's gap, one of its charges is only metastable, and may lie several eV over a form that gives its carrier to the bands. A layer's band edges are calculated apart, in the same functional on a k-mesh, and lined up by the potential at its inner atoms. They are the bulk material's, and lack a thin layer's confinement, though a monolayer's are those of the lone sheet. A crystal's have r²SCAN's shift from spin–orbit coupling, which nothing else has, and a glass's lie in the tails of its bands. Against 10 measured levels of dangling bonds at Si and SiC under SiO₂, HSE06 was 0.58 eV off on average (28% of the gap). That failed our check, as it did no better between like cases than predicting no change. On Si its +1/0 levels were on average 0.31 eV too low (28%), and its 0/−1 levels 0.13 eV too high (12%). On SiC those of a C adatom over a second-layer C, which may not be the measured centre, were 2.01 eV too high (62%). Against 46 measured levels of main-group defects in bulk crystals, placed in the middle of such stacks' channels, HSE06 gave a value for 43, and was 0.13 eV off on average (7% of the gap). That missed our marks, but beat predicting no change between like cases. Against 24 measured levels of transition metals placed likewise, HSE06 was 0.18 eV off on average (13% of the gap). That passed our check. Against 9 measured levels in insulators, which are less surely assigned, HSE06 gave a value for 7, and was 0.54 eV off on average (8% of the insulator's calculated gap), mostly too low. That missed our marks, but beat predicting no change between like cases. Against 36 measured valence offsets at insulators, HSE06 was 0.73 eV off on average (36% of their size), mostly too low. That missed our marks, but beat predicting no change between like cases. HSE06's isotropic hyperfine couplings were a median of 22% from 9 measured ones. That missed our marks, but beat predicting no change between like cases."], "members": [{"member": "0%: a vacancy of Si, 8.6 Å into the Si from interface 1, Si(110) under SiO₂ (at Si64, which was bonded to four Si), from the valence edge of Si", "HSE06": 4.06, "HISS": 4.3, "r²SCAN": 4.01}, {"member": "25%: a vacancy of Si, 8.7 Å into the Si₀.₇₅Ge₀.₂₅ from interface 1, strained Si₀.₇₅Ge₀.₂₅(110) under SiO₂ (at Si64, which was bonded to four Si), from the valence edge of Si₀.₇₅Ge₀.₂₅", "note": "In HSE06's charge −3 every held start rebonded, so that the defect left the site at which it was made, or spread into the glass. A level to a charge that stayed includes that rearrangement, which needn't be undone when the carrier returns. In r²SCAN charge +2 lies 0.25 eV lower, by its relaxation alone, once the defect has moved to a site nearby, which isn't counted here. In r²SCAN charge +1 lies 0.30 eV lower, by its relaxation alone, once the defect has moved to a site nearby, which isn't counted here. In r²SCAN charge 0 lies 0.27 eV lower, by its relaxation alone, once the defect has moved to a site nearby, which isn't counted here. In r²SCAN charge −1 lies 0.26 eV lower, by its relaxation alone, once the defect has moved to a site nearby, which isn't counted here. In r²SCAN charge −2 lies 0.32 eV lower, by its relaxation alone, once the defect has moved to a site nearby, which isn't counted here. In r²SCAN charge −3 lies 0.62 eV lower, by its relaxation alone, once the defect has moved to a site nearby, which r²SCAN's values leave out and the other functionals' include. So its levels and U with that charge don't compare with theirs. In r²SCAN charge −4 lies 0.97 eV lower, by its relaxation alone, once the defect has moved to a site nearby, which isn't counted here. In charge −3 the atoms ended in different forms in HSE06 and r²SCAN, so part of their difference is one of structure. In HSE06's charge −3 the defect's rebonding has left Ge81 short of a bond, about 4 Å away and 6.7 Å into the Si₀.₇₅Ge₀.₂₅ from interface 1, strained Si₀.₇₅Ge₀.₂₅(110) under SiO₂. In HSE06's charge −3 the defect's rebonding has left Si88 short of a bond, about 6 Å away and 5.1 Å into the Si₀.₇₅Ge₀.₂₅ from interface 1, strained Si₀.₇₅Ge₀.₂₅(110) under SiO₂. A carrier on such an atom counts as staying at the defect, but the place given and the model of the images don't follow it there. A cell of twice the area moves HSE06's energy of charge +1 by +0.15 eV and −3 by +0.16 eV, so the values aren't converged to better than that.", "HSE06": 4.21, "HISS": 4.55, "r²SCAN": 4.14}], "agreement": {"margin": 0.05, "all methods": {"on_each_member's_sign": {"agree": 2, "disagree": 0}, "on_each_pair's_order": {"agree": 1, "disagree": 0}}, "HISS against HSE06": {"on_each_member's_sign": {"agree": 2, "disagree": 0}, "on_each_pair's_order": {"agree": 1, "disagree": 0}, "mean_difference": 0.29, "mean_absolute_difference_as_percent_of_the_mean_size": 7.0, "mean_absolute_difference_in_changes_between_members_as_percent_of_their_mean_size": 66.7}, "r²SCAN against HSE06": {"on_each_member's_sign": {"agree": 2, "disagree": 0}, "on_each_pair's_order": {"agree": 1, "disagree": 0}, "mean_difference": -0.06, "mean_absolute_difference_as_percent_of_the_mean_size": 1.5, "mean_absolute_difference_in_changes_between_members_as_percent_of_their_mean_size": 13.3}}}, {"quantity": "the formation energy of charge 0, in eV, with atoms exchanged with their elements", "methods_and_checks": ["Plane-wave PAW DFT, with waves that fade out about a cutoff of 510 eV and end at 561, the one k-point (¼, ¼, ¼) and 0.01 eV of Gaussian smearing. The meta-GGA r²SCAN and the screened hybrid HSE06 each relaxed all the atoms, at a fixed lattice. Each cell is a periodic stack of 200 to 350 atoms or so, and a charge's images are corrected for in a model of layered dielectrics. Each charge has the lowest form that a search found near that site with the charge kept at the defect. Where a level lies outside the stack's gap, one of its charges is only metastable, and may lie several eV over a form that gives its carrier to the bands. A layer's band edges are calculated apart, in the same functional on a k-mesh, and lined up by the potential at its inner atoms. They are the bulk material's, and lack a thin layer's confinement, though a monolayer's are those of the lone sheet. A crystal's have r²SCAN's shift from spin–orbit coupling, which nothing else has, and a glass's lie in the tails of its bands. Against 10 measured levels of dangling bonds at Si and SiC under SiO₂, HSE06 was 0.58 eV off on average (28% of the gap). That failed our check, as it did no better between like cases than predicting no change. On Si its +1/0 levels were on average 0.31 eV too low (28%), and its 0/−1 levels 0.13 eV too high (12%). On SiC those of a C adatom over a second-layer C, which may not be the measured centre, were 2.01 eV too high (62%). Against 46 measured levels of main-group defects in bulk crystals, placed in the middle of such stacks' channels, HSE06 gave a value for 43, and was 0.13 eV off on average (7% of the gap). That missed our marks, but beat predicting no change between like cases. Against 24 measured levels of transition metals placed likewise, HSE06 was 0.18 eV off on average (13% of the gap). That passed our check. Against 9 measured levels in insulators, which are less surely assigned, HSE06 gave a value for 7, and was 0.54 eV off on average (8% of the insulator's calculated gap), mostly too low. That missed our marks, but beat predicting no change between like cases. Against 36 measured valence offsets at insulators, HSE06 was 0.73 eV off on average (36% of their size), mostly too low. That missed our marks, but beat predicting no change between like cases. HSE06's isotropic hyperfine couplings were a median of 22% from 9 measured ones. That missed our marks, but beat predicting no change between like cases."], "members": [{"member": "0%: a vacancy of Si, 8.6 Å into the Si from interface 1, Si(110) under SiO₂ (at Si64, which was bonded to four Si), from the valence edge of Si", "HSE06": 4.14, "HISS": 4.68, "r²SCAN": 3.99}, {"member": "25%: a vacancy of Si, 8.7 Å into the Si₀.₇₅Ge₀.₂₅ from interface 1, strained Si₀.₇₅Ge₀.₂₅(110) under SiO₂ (at Si64, which was bonded to four Si), from the valence edge of Si₀.₇₅Ge₀.₂₅", "note": "In HSE06's charge −3 every held start rebonded, so that the defect left the site at which it was made, or spread into the glass. A level to a charge that stayed includes that rearrangement, which needn't be undone when the carrier returns. In r²SCAN charge +2 lies 0.25 eV lower, by its relaxation alone, once the defect has moved to a site nearby, which isn't counted here. In r²SCAN charge +1 lies 0.30 eV lower, by its relaxation alone, once the defect has moved to a site nearby, which isn't counted here. In r²SCAN charge 0 lies 0.27 eV lower, by its relaxation alone, once the defect has moved to a site nearby, which isn't counted here. In r²SCAN charge −1 lies 0.26 eV lower, by its relaxation alone, once the defect has moved to a site nearby, which isn't counted here. In r²SCAN charge −2 lies 0.32 eV lower, by its relaxation alone, once the defect has moved to a site nearby, which isn't counted here. In r²SCAN charge −3 lies 0.62 eV lower, by its relaxation alone, once the defect has moved to a site nearby, which r²SCAN's values leave out and the other functionals' include. So its levels and U with that charge don't compare with theirs. In r²SCAN charge −4 lies 0.97 eV lower, by its relaxation alone, once the defect has moved to a site nearby, which isn't counted here. In charge −3 the atoms ended in different forms in HSE06 and r²SCAN, so part of their difference is one of structure. In HSE06's charge −3 the defect's rebonding has left Ge81 short of a bond, about 4 Å away and 6.7 Å into the Si₀.₇₅Ge₀.₂₅ from interface 1, strained Si₀.₇₅Ge₀.₂₅(110) under SiO₂. In HSE06's charge −3 the defect's rebonding has left Si88 short of a bond, about 6 Å away and 5.1 Å into the Si₀.₇₅Ge₀.₂₅ from interface 1, strained Si₀.₇₅Ge₀.₂₅(110) under SiO₂. A carrier on such an atom counts as staying at the defect, but the place given and the model of the images don't follow it there. A cell of twice the area moves HSE06's energy of charge +1 by +0.15 eV and −3 by +0.16 eV, so the values aren't converged to better than that.", "HSE06": 3.96, "HISS": 4.55, "r²SCAN": 3.83}], "agreement": {"margin": 0.05, "all methods": {"on_each_member's_sign": {"agree": 2, "disagree": 0}, "on_each_pair's_order": {"agree": 1, "disagree": 0}}, "HISS against HSE06": {"on_each_member's_sign": {"agree": 2, "disagree": 0}, "on_each_pair's_order": {"agree": 1, "disagree": 0}, "mean_difference": 0.565, "mean_absolute_difference_as_percent_of_the_mean_size": 14.0, "mean_absolute_difference_in_changes_between_members_as_percent_of_their_mean_size": 27.8}, "r²SCAN against HSE06": {"on_each_member's_sign": {"agree": 2, "disagree": 0}, "on_each_pair's_order": {"agree": 1, "disagree": 0}, "mean_difference": -0.14, "mean_absolute_difference_as_percent_of_the_mean_size": 3.5, "mean_absolute_difference_in_changes_between_members_as_percent_of_their_mean_size": 11.1}}}, {"quantity": "the formation energy of charge −1, in eV, with atoms exchanged with their elements and the Fermi level at the valence edge that each member names", "methods_and_checks": ["Plane-wave PAW DFT, with waves that fade out about a cutoff of 510 eV and end at 561, the one k-point (¼, ¼, ¼) and 0.01 eV of Gaussian smearing. The meta-GGA r²SCAN and the screened hybrid HSE06 each relaxed all the atoms, at a fixed lattice. Each cell is a periodic stack of 200 to 350 atoms or so, and a charge's images are corrected for in a model of layered dielectrics. Each charge has the lowest form that a search found near that site with the charge kept at the defect. Where a level lies outside the stack's gap, one of its charges is only metastable, and may lie several eV over a form that gives its carrier to the bands. A layer's band edges are calculated apart, in the same functional on a k-mesh, and lined up by the potential at its inner atoms. They are the bulk material's, and lack a thin layer's confinement, though a monolayer's are those of the lone sheet. A crystal's have r²SCAN's shift from spin–orbit coupling, which nothing else has, and a glass's lie in the tails of its bands. Against 10 measured levels of dangling bonds at Si and SiC under SiO₂, HSE06 was 0.58 eV off on average (28% of the gap). That failed our check, as it did no better between like cases than predicting no change. On Si its +1/0 levels were on average 0.31 eV too low (28%), and its 0/−1 levels 0.13 eV too high (12%). On SiC those of a C adatom over a second-layer C, which may not be the measured centre, were 2.01 eV too high (62%). Against 46 measured levels of main-group defects in bulk crystals, placed in the middle of such stacks' channels, HSE06 gave a value for 43, and was 0.13 eV off on average (7% of the gap). That missed our marks, but beat predicting no change between like cases. Against 24 measured levels of transition metals placed likewise, HSE06 was 0.18 eV off on average (13% of the gap). That passed our check. Against 9 measured levels in insulators, which are less surely assigned, HSE06 gave a value for 7, and was 0.54 eV off on average (8% of the insulator's calculated gap), mostly too low. That missed our marks, but beat predicting no change between like cases. Against 36 measured valence offsets at insulators, HSE06 was 0.73 eV off on average (36% of their size), mostly too low. That missed our marks, but beat predicting no change between like cases. HSE06's isotropic hyperfine couplings were a median of 22% from 9 measured ones. That missed our marks, but beat predicting no change between like cases."], "members": [{"member": "0%: a vacancy of Si, 8.6 Å into the Si from interface 1, Si(110) under SiO₂ (at Si64, which was bonded to four Si), from the valence edge of Si", "HSE06": 4.89, "HISS": 5.64, "r²SCAN": 4.5}, {"member": "25%: a vacancy of Si, 8.7 Å into the Si₀.₇₅Ge₀.₂₅ from interface 1, strained Si₀.₇₅Ge₀.₂₅(110) under SiO₂ (at Si64, which was bonded to four Si), from the valence edge of Si₀.₇₅Ge₀.₂₅", "note": "In HSE06's charge −3 every held start rebonded, so that the defect left the site at which it was made, or spread into the glass. A level to a charge that stayed includes that rearrangement, which needn't be undone when the carrier returns. In r²SCAN charge +2 lies 0.25 eV lower, by its relaxation alone, once the defect has moved to a site nearby, which isn't counted here. In r²SCAN charge +1 lies 0.30 eV lower, by its relaxation alone, once the defect has moved to a site nearby, which isn't counted here. In r²SCAN charge 0 lies 0.27 eV lower, by its relaxation alone, once the defect has moved to a site nearby, which isn't counted here. In r²SCAN charge −1 lies 0.26 eV lower, by its relaxation alone, once the defect has moved to a site nearby, which isn't counted here. In r²SCAN charge −2 lies 0.32 eV lower, by its relaxation alone, once the defect has moved to a site nearby, which isn't counted here. In r²SCAN charge −3 lies 0.62 eV lower, by its relaxation alone, once the defect has moved to a site nearby, which r²SCAN's values leave out and the other functionals' include. So its levels and U with that charge don't compare with theirs. In r²SCAN charge −4 lies 0.97 eV lower, by its relaxation alone, once the defect has moved to a site nearby, which isn't counted here. In charge −3 the atoms ended in different forms in HSE06 and r²SCAN, so part of their difference is one of structure. In HSE06's charge −3 the defect's rebonding has left Ge81 short of a bond, about 4 Å away and 6.7 Å into the Si₀.₇₅Ge₀.₂₅ from interface 1, strained Si₀.₇₅Ge₀.₂₅(110) under SiO₂. In HSE06's charge −3 the defect's rebonding has left Si88 short of a bond, about 6 Å away and 5.1 Å into the Si₀.₇₅Ge₀.₂₅ from interface 1, strained Si₀.₇₅Ge₀.₂₅(110) under SiO₂. A carrier on such an atom counts as staying at the defect, but the place given and the model of the images don't follow it there. A cell of twice the area moves HSE06's energy of charge +1 by +0.15 eV and −3 by +0.16 eV, so the values aren't converged to better than that.", "HSE06": 4.48, "HISS": 5.26, "r²SCAN": 4.12}], "agreement": {"margin": 0.05, "all methods": {"on_each_member's_sign": {"agree": 2, "disagree": 0}, "on_each_pair's_order": {"agree": 1, "disagree": 0}}, "HISS against HSE06": {"on_each_member's_sign": {"agree": 2, "disagree": 0}, "on_each_pair's_order": {"agree": 1, "disagree": 0}, "mean_difference": 0.765, "mean_absolute_difference_as_percent_of_the_mean_size": 16.3, "mean_absolute_difference_in_changes_between_members_as_percent_of_their_mean_size": 7.3}, "r²SCAN against HSE06": {"on_each_member's_sign": {"agree": 2, "disagree": 0}, "on_each_pair's_order": {"agree": 1, "disagree": 0}, "mean_difference": -0.375, "mean_absolute_difference_as_percent_of_the_mean_size": 8.0, "mean_absolute_difference_in_changes_between_members_as_percent_of_their_mean_size": 7.3}}}, {"quantity": "the formation energy of charge −2, in eV, with atoms exchanged with their elements and the Fermi level at the valence edge that each member names", "methods_and_checks": ["Plane-wave PAW DFT, with waves that fade out about a cutoff of 510 eV and end at 561, the one k-point (¼, ¼, ¼) and 0.01 eV of Gaussian smearing. The meta-GGA r²SCAN and the screened hybrid HSE06 each relaxed all the atoms, at a fixed lattice. Each cell is a periodic stack of 200 to 350 atoms or so, and a charge's images are corrected for in a model of layered dielectrics. Each charge has the lowest form that a search found near that site with the charge kept at the defect. Where a level lies outside the stack's gap, one of its charges is only metastable, and may lie several eV over a form that gives its carrier to the bands. A layer's band edges are calculated apart, in the same functional on a k-mesh, and lined up by the potential at its inner atoms. They are the bulk material's, and lack a thin layer's confinement, though a monolayer's are those of the lone sheet. A crystal's have r²SCAN's shift from spin–orbit coupling, which nothing else has, and a glass's lie in the tails of its bands. Against 10 measured levels of dangling bonds at Si and SiC under SiO₂, HSE06 was 0.58 eV off on average (28% of the gap). That failed our check, as it did no better between like cases than predicting no change. On Si its +1/0 levels were on average 0.31 eV too low (28%), and its 0/−1 levels 0.13 eV too high (12%). On SiC those of a C adatom over a second-layer C, which may not be the measured centre, were 2.01 eV too high (62%). Against 46 measured levels of main-group defects in bulk crystals, placed in the middle of such stacks' channels, HSE06 gave a value for 43, and was 0.13 eV off on average (7% of the gap). That missed our marks, but beat predicting no change between like cases. Against 24 measured levels of transition metals placed likewise, HSE06 was 0.18 eV off on average (13% of the gap). That passed our check. Against 9 measured levels in insulators, which are less surely assigned, HSE06 gave a value for 7, and was 0.54 eV off on average (8% of the insulator's calculated gap), mostly too low. That missed our marks, but beat predicting no change between like cases. Against 36 measured valence offsets at insulators, HSE06 was 0.73 eV off on average (36% of their size), mostly too low. That missed our marks, but beat predicting no change between like cases. HSE06's isotropic hyperfine couplings were a median of 22% from 9 measured ones. That missed our marks, but beat predicting no change between like cases."], "members": [{"member": "0%: a vacancy of Si, 8.6 Å into the Si from interface 1, Si(110) under SiO₂ (at Si64, which was bonded to four Si), from the valence edge of Si", "HSE06": 5.81, "HISS": 6.91, "r²SCAN": 5.21}, {"member": "25%: a vacancy of Si, 8.7 Å into the Si₀.₇₅Ge₀.₂₅ from interface 1, strained Si₀.₇₅Ge₀.₂₅(110) under SiO₂ (at Si64, which was bonded to four Si), from the valence edge of Si₀.₇₅Ge₀.₂₅", "note": "In HSE06's charge −3 every held start rebonded, so that the defect left the site at which it was made, or spread into the glass. A level to a charge that stayed includes that rearrangement, which needn't be undone when the carrier returns. In r²SCAN charge +2 lies 0.25 eV lower, by its relaxation alone, once the defect has moved to a site nearby, which isn't counted here. In r²SCAN charge +1 lies 0.30 eV lower, by its relaxation alone, once the defect has moved to a site nearby, which isn't counted here. In r²SCAN charge 0 lies 0.27 eV lower, by its relaxation alone, once the defect has moved to a site nearby, which isn't counted here. In r²SCAN charge −1 lies 0.26 eV lower, by its relaxation alone, once the defect has moved to a site nearby, which isn't counted here. In r²SCAN charge −2 lies 0.32 eV lower, by its relaxation alone, once the defect has moved to a site nearby, which isn't counted here. In r²SCAN charge −3 lies 0.62 eV lower, by its relaxation alone, once the defect has moved to a site nearby, which r²SCAN's values leave out and the other functionals' include. So its levels and U with that charge don't compare with theirs. In r²SCAN charge −4 lies 0.97 eV lower, by its relaxation alone, once the defect has moved to a site nearby, which isn't counted here. In charge −3 the atoms ended in different forms in HSE06 and r²SCAN, so part of their difference is one of structure. In HSE06's charge −3 the defect's rebonding has left Ge81 short of a bond, about 4 Å away and 6.7 Å into the Si₀.₇₅Ge₀.₂₅ from interface 1, strained Si₀.₇₅Ge₀.₂₅(110) under SiO₂. In HSE06's charge −3 the defect's rebonding has left Si88 short of a bond, about 6 Å away and 5.1 Å into the Si₀.₇₅Ge₀.₂₅ from interface 1, strained Si₀.₇₅Ge₀.₂₅(110) under SiO₂. A carrier on such an atom counts as staying at the defect, but the place given and the model of the images don't follow it there. A cell of twice the area moves HSE06's energy of charge +1 by +0.15 eV and −3 by +0.16 eV, so the values aren't converged to better than that.", "HSE06": 5.06, "HISS": 6.17, "r²SCAN": 4.53}], "agreement": {"margin": 0.05, "all methods": {"on_each_member's_sign": {"agree": 2, "disagree": 0}, "on_each_pair's_order": {"agree": 1, "disagree": 0}}, "HISS against HSE06": {"on_each_member's_sign": {"agree": 2, "disagree": 0}, "on_each_pair's_order": {"agree": 1, "disagree": 0}, "mean_difference": 1.11, "mean_absolute_difference_as_percent_of_the_mean_size": 20.3, "mean_absolute_difference_in_changes_between_members_as_percent_of_their_mean_size": 1.3}, "r²SCAN against HSE06": {"on_each_member's_sign": {"agree": 2, "disagree": 0}, "on_each_pair's_order": {"agree": 1, "disagree": 0}, "mean_difference": -0.565, "mean_absolute_difference_as_percent_of_the_mean_size": 10.4, "mean_absolute_difference_in_changes_between_members_as_percent_of_their_mean_size": 9.3}}}]}